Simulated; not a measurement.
{"formula": "Na6FeF8", "space_group": "Immm", "property": "electric field gradients and quadrupole couplings", "method": {"name": "r²SCAN+U (U = 2.5 eV on Fe)", "program": "dft", "known_error": "In our tests on 74 crystals, none a known magnet or with a U, 83 quadrupole couplings lay typically 10% from the measured ones, but small ones can be far off, and in four salts with nearly degenerate d orbitals Fe's Mössbauer splittings were mostly 1.6 to 3 times too large."}, "notes": ["The gradients are for atoms at rest. Vzz is the tensor's principal value of largest size. A coupling is the size of eQVzz/h, for the isotope's tabulated quadrupole moment Q (Stone, IAEA, INDC(NDS)-0833, 2021). A site's number counts its element's sites in the structure's order.", "The gradients are those of the magnetic state, whose order, uneven filling of the orbitals or slight distortion can give a site a gradient or an asymmetry that the structure's symmetry forbids. Where it makes a site's atoms differ, the largest is given. An NQR line leaves out the hyperfine field of that order, which would split it.", "The remaining notes are on the crystal's structure and ground state.", "In our tests on five chlorides and bromides, the gap in r²SCAN with a U was up to 1.5 eV too narrow. We have tested no fluoride, whose gap may be several eV too narrow.", "r²SCAN+U can choose the wrong magnetic order, or give one to a crystal that really has none.", "With a U, an order of the d orbitals can distort a crystal far more than it really does."], "caution": "Some of these results are doubtful; see the notes after them.", "structure": {"cell": {"a": 6.467, "b": 6.53, "c": 9.21}, "sites": [["Na", "2a", 0, 0, 0], ["Na", "2c", 0.5, 0.5, 0], ["Na", "8k", 0.25, 0.25, 0.25], ["Fe", "2b", 0, 0.5, 0.5], ["F", "4i", 0, 0, 0.2493], ["F", "4j", 0.5, 0, 0.2282], ["F", "8n", 0.2778, 0.2259, 0]], "relaxed_in": "r²SCAN+U (U = 2.5 eV on Fe)", "starting_structure": "a calculated one, made by putting other elements into a structure from the Materials Project or the Crystallography Open Database and relaxing it with the learned potential PET-OMat"}, "values": {"sites": {"Na1": {"Vzz_1e21_V_per_m2": 0.48, "asymmetry": 0.03, "Vzz_axis": "along b", "isotope": "23Na", "quadrupole_coupling_size_MHz": 1.22, "highest_NQR_line_MHz": 0.61}, "Na2": {"Vzz_1e21_V_per_m2": -0.45, "asymmetry": 0.93, "Vzz_axis": "along b", "isotope": "23Na", "quadrupole_coupling_size_MHz": 1.13, "highest_NQR_line_MHz": 0.642}, "Na3": {"Vzz_1e21_V_per_m2": 0.43, "asymmetry": 0.57, "Vzz_axis": "at 86° to its shortest bond (to F)", "isotope": "23Na", "quadrupole_coupling_size_MHz": 1.09, "highest_NQR_line_MHz": 0.575}, "Fe": {"Vzz_1e21_V_per_m2": 20.6, "asymmetry": 0.08}, "F1": {"Vzz_1e21_V_per_m2": -0.148, "asymmetry": 0.29}, "F2": {"Vzz_1e21_V_per_m2": 2.77, "asymmetry": 0.48}, "F3": {"Vzz_1e21_V_per_m2": 2.95, "asymmetry": 0.21}}}, "ground_state": {"method": "r²SCAN+U", "program": "dft", "energy_above_hull_meV_per_atom": 11, "magnetic_order": "ferromagnetic", "kind_of_order_is_decided_in_this_method": false}, "notes_on_the_results": {"notes": ["Where the asymmetry is near 1, Vzz's sign and axis say little.", "The remaining notes are on the crystal's structure and ground state.", "The crystal's structure is within 0.1 Å of space group Fm-3m.", "The crystal's relaxation began in space group Fm-3m with 15 atoms in the primitive cell, and didn't keep that symmetry.", "The magnetic order is undecided, since the lowest states are too close to rank with confidence.", "The gap depends on the order: in r²SCAN+U and on the same k-points, another state, with opposed spins and no net moment, has a gap that is 0.09 eV wider.", "The electrons with a U may settle in several states, and this is the lowest that a search found in this cell."]}, "run_times": {"this_property": ["r²SCAN+U single point with electric field gradients (15 atoms, 192 k-points, spin-polarised): 13 s on 16 vCPUs (Intel Xeon)."]}}